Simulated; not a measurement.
{"formula": "CdAs2", "space_group": "I4_122", "property": "point defect", "of": {"defect": "Ge on As's site"}, "method": {"name": "HSE06 supercell at one k-point, with the atoms held where r²SCAN+rVV10 left them after a search in PBEsol, and corrected for its size", "program": "VASP 6.6.1, with our DFT code for the band gap and the permittivities, and pydefect 0.10.1 for the correction", "known_error": "Only two deep acceptors' levels were checked, which were 0.06 and 0.13 eV deeper than measured."}, "notes": ["Charges from +1 to −1 were calculated, in a supercell of 48 atoms whose images lie 11.3 Å apart. There, at one mean-value k-point, away from Γ, VASP relaxed seven defect structures with PBEsol, and then, with r²SCAN+rVV10, the best at each charge that the defect held. A relaxation stops, often at its first step in the second functional, once it is predicted to gain under 4 meV more in the first or 8 meV in the second, and that gain is counted. One that runs out of steps may have up to 50 meV left. The size correction (after Kumagai and Oba) uses a static permittivity of 17.2 to 18.6 by axis.", "Only the nearest neighbours are listed, so longer bonds may be left out."], "caution": "Some of these results are doubtful; see the notes after them.", "structure": {"cell": {"a": 7.981, "c": 4.691}, "sites": [["Cd", "4a", 0, 0, 0], ["As", "8f", 0.4396, 0.25, 0.125]], "relaxed_in": "r²SCAN+rVV10", "starting_structure": "a calculated one from the Materials Project"}, "values": {"host_band_gap_eV": 0.93, "stable_charges": [0, -1], "further_charges_may_be_stable": true, "transition_levels": [{"charges": "0/-1", "above_valence_band_eV": null, "below_conduction_band_eV": null}]}, "ground_state": {"method": "r²SCAN+rVV10", "program": "our DFT code", "energy_above_hull_meV_per_atom": 0, "magnetic_order": "none"}, "notes_on_the_results": {"notes": ["VASP then ran HSE06 on three of the defect's structures and on the perfect cell, with the atoms held. Those are the states that were stable in r²SCAN or might become so, and the hybrid hasn't tested any other charge. The valence-band top is the perfect cell's highest level, moved by r²SCAN's step from its k-point to the true top, and the gap of 0.9 eV is HSE06's by our DFT code.", "A carrier is widely spread in the hybrid. In so small a cell its exchange with itself and the size correction then make its level too deep, so that isn't settled. In our tests such acceptors came out 0.15 to 0.35 eV deeper than measured.", "A charge of +1 isn't counted, since its last carriers are probably the band's own, which only so small a cell holds near the defect.", "As the Fermi level rises through the gap, the defect's charge seems to go from +1 to 0, then −1. (+1/0) isn't settled, and came out 0.05 eV above the valence-band top and 0.88 eV below the conduction-band bottom. (0/−1) isn't settled, and came out 0.25 eV above the valence-band top and 0.69 eV below the conduction-band bottom.", "Counting from the valence-band top, the study from r²SCAN+rVV10's energies, in the same gap, has (0/−1) at 0.08 eV.", "At a charge of −1, it has 2 As at 2.46 Å and 2 Cd at 2.61 Å, where As had 2 As at 2.44 Å and 2 Cd at 2.70 Å. At a charge of 0, with one unpaired electron, it has 2 As at 2.45 Å and 2 Cd at 2.67 Å, where As had 2 As at 2.44 Å and 2 Cd at 2.70 Å. At a charge of +1, it has 2 As at 2.45 Å and 2 Cd at 2.74 to 2.79 Å, where As had 2 As at 2.44 Å and 2 Cd at 2.70 Å.", "At a charge of +1 and 0 a carrier has a wide orbital, which in so small a cell gains up to 0.11 eV too much by exchange with itself, so it may be bound that much less.", "The remaining notes are on the crystal's structure and ground state.", "At its size, the gap in r²SCAN+rVV10 is typically 20 to 40% too narrow, by our tests, and can be under half the real one."]}, "run_times": {"this_property": ["Our DFT code, r²SCAN single point, 2 runs (6 atoms): 3 s (81 k-points) and 14 s (256 k-points) on 4 vCPUs (AMD EPYC).", "Our DFT code, r²SCAN single point with band energies, 3 runs (6 atoms): from 12 s (160 k-points, bands at 6 k-points) to 20 s (160 k-points, bands at 84 k-points) on 4 vCPUs (AMD EPYC), summing to 46 s.", "Our DFT code, HSE06 single point with band energies (6 atoms, 6×6×6 k-mesh, bands at 3 k-points): 85 s on 16 vCPUs (AMD EPYC).", "Our DFT code, r²SCAN DFPT Γ-point phonons, permittivity and Born charges with their ground state (6 atoms, 160 k-points, 1,215-point k-mesh for the density and further k-points of its own for the field's response): 59 s on 16 vCPUs (AMD EPYC).", "pydefect, finite-size charge corrections, 8 runs: 2 to 3 s each on 4 vCPUs (Intel Xeon), summing to 18 s.", "Its runs, timed or not, include those on the perfect crystal, and the semilocal search for the defect's structures."]}}